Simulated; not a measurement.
{"formula": "Y2BiGaS6", "space_group": "P2_1/m", "property": "refractive index and optical absorption", "method": {"name": "r²SCAN with spin–orbit coupling, by independent particles, with the shift that would give HSE06's gap without the coupling, and without excitons, local fields or phonons", "program": "dft", "known_error": "In our tests it missed 15 measured gaps of compounds of Tl, Pb or Bi by 0.4 eV on average, mostly too low, and eight refractive indices were 4% too high."}, "notes": ["Each transition is smeared by 0.1 eV, which limits how well an onset is placed.", "Local fields would lower the index and the absorption most for light polarised perpendicular to its layers. In our tests on four layered semiconductors, that index less the one within the layers was 0.2 to 0.6 too high, so a large birefringence may be half the real one, and a small one many times too small or of the wrong sign.", "The remaining notes are on the crystal's structure and ground state.", "Without spin–orbit coupling, the gap in r²SCAN+rVV10 of a compound of Pb, Bi or Po can be far wider than the real one, as it is in PbTe and Bi₂Te₃.", "With spin–orbit coupling a gap in r²SCAN+rVV10 is usually too narrow, so it needn't be nearer the real one than the gap without."], "structure": {"cell": {"a": 11.39, "b": 3.888, "c": 12.734, "beta": 116.54}, "sites": [["Y", "2e", 0.0591, 0.25, 0.1474], ["Y", "2e", 0.2571, 0.25, 0.7239], ["Bi", "2e", 0.4112, 0.25, 0.1111], ["Ga", "2e", 0.8224, 0.25, 0.5966], ["S", "2e", 0.0317, 0.25, 0.7572], ["S", "2e", 0.2723, 0.25, 0.3716], ["S", "2e", 0.499, 0.25, 0.7306], ["S", "2e", 0.6411, 0.25, 0.1032], ["S", "2e", 0.842, 0.25, 0.9369], ["S", "2e", 0.8453, 0.25, 0.4321]], "relaxed_in": "r²SCAN+rVV10", "starting_structure": "a calculated one from the Open Quantum Materials Database"}, "values": {"refractive_index_at_long_wavelengths": 2.55, "electronic_permittivity": 6.48, "refractive_index_at_589_nm": 2.79, "refractive_index_at_589_nm_by_polarisation": {"at 8° from a": 2.7, "nearly perpendicular to the ab plane": 2.76, "along b": 2.91}, "birefringence_at_long_wavelengths": 0.141, "birefringence_at_589_nm": 0.205, "abbe_number": null, "onset_of_direct_absorption_at_1_per_μm_eV": 2.35, "onset_above_band_gap_eV": 0.0, "onset_of_direct_absorption_at_10_per_μm_eV": 3.12, "direct_absorption_at_589_nm_per_μm": 0, "efficiency_of_an_ideal_solar_cell_0.5_μm_thick_by_direct_absorption_percent": 14.8}, "ground_state": {"method": "r²SCAN+rVV10", "program": "dft", "energy_above_hull_meV_per_atom": 44, "magnetic_order": "none"}, "notes_on_the_results": {"notes": ["Every transition is moved up by 0.46 eV, which without the coupling would make the least direct gap 2.85 eV, as in HSE06. The coupling narrows r²SCAN's least direct gap by 0.49 eV, to 1.90 eV, which the shift makes 2.35 eV. The band gap is taken as 2.35 eV too, since the change in r²SCAN's would leave the one in HSE06 at 2.37 eV, above that direct gap.", "Some polarisation reaches 1 per μm at 2.35 eV, and at 2.60 eV all of them do, a spread of 0.25 eV. The first polarisation lies nearly perpendicular to the ab plane and the last along a, 81° apart.", "Up to 9 eV, the mean ε₂, smoothed, has a peak of 9.5 at 5.3 eV.", "The mean index rises by 0.2324 from 656 to 486 nm, for an Abbe number of 7.7, which doesn't count, since the crystal absorbs at or near those wavelengths.", "Sunlight (AM1.5G) offers 8.1 mA/cm² above the band gap of 2.35 eV, of which a film 500 nm thick on a mirror, with no reflection at its front, absorbs 7.8. With only the radiative loss of a perfect absorber with that gap, a film's efficiency would be 14.8%.", "Without the coupling, by the same functional and shift, absorption would reach 1 per μm at 2.85 eV, which is 0.07 eV above its band gap of 2.78 eV; the spread between polarisations would be 0.30 eV; the index at 589 nm would be 2.69; the Abbe number would be 10.2; a film's efficiency would be 5.6%."]}, "run_times": {"this_property": ["r²SCAN single point (20 atoms, 18 k-points): 16 s on 4 vCPUs (AMD EPYC).", "r²SCAN single point (20 atoms, 84 k-points): 7 s on 16 vCPUs (AMD EPYC).", "r²SCAN single point with band energies, 2 runs (20 atoms, 18 k-points): 17 s (bands at 42 k-points) and 18 s (bands at 58 k-points) on 16 vCPUs (AMD EPYC).", "HSE06 single point with band energies (20 atoms, 18 k-points, bands at 9 k-points): 47 s on 16 vCPUs (AMD EPYC).", "r²SCAN+SOC single point with band energies (20 atoms, 18 k-points, with a search for the band edges over many further k-points): 26 s on 16 vCPUs (AMD EPYC).", "r²SCAN+SOC single point with independent-particle optics (20 atoms, 70 k-points, 560-point k-mesh for the optics, 224 empty bands): 58 min on 32 vCPUs (AMD EPYC).", "r²SCAN single point with independent-particle optics (20 atoms, 70 k-points, 560-point k-mesh for the optics, 112 empty bands): 4.0 min on 16 vCPUs (AMD EPYC).", "r²SCAN single point with independent-particle optics (20 atoms, 40 k-points, 112 empty bands): 13 min on 4 vCPUs (AMD EPYC).", "Together these used 33 vCPU-hours."]}}